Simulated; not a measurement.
{"formula": "La3Pd2CuIn3", "space_group": "P-62m", "property": "Bader charges", "method": {"name": "r²SCAN, with Bader's analysis of the density", "program": "our DFT code", "known_error": "In our tests on over 100 crystals, our DFT code's and VASP's mean charges of an element differed by 0.01 e in the median, and by about 0.3 e at most, in perchlorates, where our DFT code's match a calculation with all the electrons."}, "notes": ["A Bader charge is not an oxidation state: in a salt it's usually smaller, and in an alloy it also counts how the atoms share the space.", "Our own script averages the atoms' charges, and gives any maximum of the density on a bond between two like atoms of a non-metal or metalloid to those atoms.", "Electrons between the atoms, as in an electride, count as an atom's unless the density has a maximum there."], "structure": {"cell": {"a": 7.696, "c": 4.19}, "sites": [["La", "3f", 0.416, 0, 0], ["Pd", "2d", "1/3", "2/3", 0.5], ["Cu", "1a", 0, 0, 0], ["In", "3g", 0.7623, 0, 0.5]], "relaxed_in": "r²SCAN", "starting_structure": "a calculated one from the Open Quantum Materials Database"}, "values": {"mean_charges_e": {"La": 1.42, "Pd": -1.27, "Cu": -0.66, "In": -0.35}, "mean_basin_volumes_Å3": {"La": 22.9, "Pd": 25.9, "Cu": 18.3, "In": 25.3}}, "ground_state": {"method": "r²SCAN", "program": "our DFT code", "energy_above_hull_meV_per_atom": 0, "magnetic_order": "none"}, "run_times": {"this_property": ["Our DFT code, r²SCAN single point with Bader charges (9 atoms, 588 k-points): 46 s on 4 vCPUs (AMD EPYC)."]}}